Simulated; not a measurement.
{"formula": "Cs2Sn2Te2Se", "space_group": "C2/m", "property": "band gap", "method": {"name": "HSE06, without phonons or spin–orbit coupling, but for the values that name the coupling", "program": "dft", "known_error": "In our tests on 27 semiconductors to which it gave under 1 eV, HSE06 missed the measured gap by 0.2 eV on average."}, "notes": ["HSE06's band edges were sought on its k-mesh, at points where the ground state's bands lie at or near their edges, and where its own levels pointed to a narrower gap. So a place that symmetry doesn't fix is usually taken from those bands, and is only rough.", "The change that spin–orbit coupling makes to the gap is from HSE06 made self-consistent with it.", "Coordinates of k are in the reciprocal axes of the conventional cell."], "structure": {"cell": {"a": 14.424, "b": 4.296, "c": 10.539, "beta": 122.56}, "sites": [["Cs", "4i", 0.4608, 0, 0.6966], ["Sn", "4i", 0.2161, 0, 0.1025], ["Te", "4i", 0.1914, 0, 0.6724], ["Se", "2a", 0, 0, 0]], "relaxed_in": "r²SCAN+rVV10", "starting_structure": "a calculated one from the Alexandria database"}, "values": {"band_gap_eV": 0.54, "gap_type": "indirect", "valence_top_at": "near k = (0, 0.07, 0)", "conduction_bottom_at": "zone-boundary point k = (0.5, 0.5, −0.5)", "least_direct_gap_eV": 0.83, "least_direct_gap_at": "Γ", "band_gap_with_spin_orbit_eV": 0.51, "least_direct_gap_with_spin_orbit_eV": 0.77}, "ground_state": {"method": "r²SCAN+rVV10", "program": "dft", "energy_above_hull_meV_per_atom": 39, "band_gap_eV": 0.36, "band_gap_with_spin_orbit_eV": 0.33, "magnetic_order": "none"}, "run_times": {"this_property": ["HSE06 single point with band energies, 2 runs (7 atoms): 13 s (24 k-points, bands at 1 k-point) and 20 s (81 k-points, bands at 6 k-points) on 16 vCPUs.", "HSE06+SOC single point with band energies (7 atoms, 24 k-points, bands at 1 k-point): 43 s on 16 vCPUs (AMD EPYC).", "Together these used 20 vCPU-minutes."]}}